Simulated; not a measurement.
{"subject": "A step of wet etching: the Si–Si bond of SiF₂–Si on an edge of a ten-atom cage cut from silicon and capped with H, as on a (100) face, attacked in water by HF with H₃O⁺, with 3 further water molecules", "context": "The cluster is a free molecule that stands for one site of silicon, with no lattice to hold it. The etchant is met in acidified HF. Clusters and etchants are crossed systematically, so this needn't be a workable etch, and one step's rate isn't a film's etch rate.", "cluster_smiles": "F[Si:1]1(F)[SiH]2[SiH2][SiH]3[SiH2][SiH]([SiH2]2)[SiH2][SiH:2]1[SiH2]3", "etchant_smiles": "[FH:3].[OH3+]", "numbered_atoms": "1 is the centre, 2 leaves it, and 3 or an atom like it attacks. Protons on N, O, S and halogens are free to move, so the names are of the starting forms.", "total_charge": 1, "method": {"search": "A learned potential (OrbMol-v2), with a correction for the solvent that we fitted to DFT, searched at random for the complexes, intermediates and saddles, with protons passing directly or by way of the other molecules. It kept only paths on which the named etchant breaks the named bond, though a water may bind the centre too, and which leave the cluster's other bonds whole. So an attack by another of the molecules, on another bond or on a capping group may be faster. Most of that search ran on a quicker network that we taught to copy the potential, which then refined the lowest. All structures are closed shells, so no path by way of radicals, or of the solid's own electrons and holes, was searched.", "structures_and_vibrations": "B3LYP-D4 in PySCF, in a C-PCM continuum of water with SMD's radii (but at least 2 Å for metals), then converged the lowest candidates, followed each saddle downhill to both its ends by relaxations in short steps, and gave the vibrations, by differences of its forces. Its basis is def2-SVP on H to F, and def2-TZVP on heavier atoms without the main groups' f functions, with diffuse functions on N, chalcogens and halogens. Every structure, vibration and energy here is from DFT or beyond. ", "energies": "Final energies are single points by PySCF, in the def2-TZVPD basis with density fitting, in SMD's continuum of water at 25 °C, with SMD18's radii for Br and I and at least 2 Å for each metal. Elements past Kr have def2's scalar-relativistic core potentials, and there is no other relativity, no spin–orbit coupling and no counterpoise correction. The second continuum is C-PCM, with 1.2 times the van der Waals radii (1.32 Å for H, and at least 2.4 Å for metals) and no surface tensions. The values in a vacuum are on the same structures. There most ions with two or more negative charges don't bind their last electrons, which only the basis holds in. CCSD(T) is a composite estimate of its basis limit in a vacuum, with ωB97M-V's solvation energy added: Hartree–Fock in quadruple zeta, MP2's correlation extrapolated from triple and quadruple zeta (both by PySCF), and Psi4's DLPNO-CCSD(T) less its local MP2 in triple zeta, with its normal cut-offs, but for a tight one on pairs and looser ones on triples. The bases are jun-cc-pV(n+d)Z for H, B to F and Al to Cl, cc-pwCVnZ for the d block, and aug-cc-pwCVnZ less its highest diffuse shell for the heavier p block, with core potentials from Cu on. The d block's outer cores and the heavier p block's d shells are correlated, and other cores are frozen. On 14 small reactions of ours, the local approximation was 0.014 eV (0.6% of their mean size) from canonical CCSD(T) on average, and at most 0.04 eV (3%), and bound every complex a little too weakly.", "charges_and_bond_orders": "Charges, Wiberg's bond orders (both in intrinsic atomic orbitals) and frontier levels are ωB97M-V's in SMD. Atoms are numbered by their lines in that point's own structure, and angles are in degrees.", "free_energies": "A free energy adds to each method's energy the zero-point and thermal terms of a rigid rotor and harmonic oscillator, with Grimme's free-rotor entropy for soft modes, at 1 mol/L. Each state is the lowest arrangement that was found for it, with no symmetry number or entropy of conformers, so values are for one bond. Changes of conformer and of hydrogen bonds, the moves of protons away from an intermediate's centre or within the reactants' and products' complexes, and a metal's uptake of water are all taken to be fast.", "barriers_and_rates": "The barrier is the largest rise in free energy along the path, from the separate reactants, their complex, or any intermediate that is reached before that rise's top. B3LYP-D4, with estimated thermal terms, judges which minima off the path are so reached. But where such a minimum seemed deep enough to raise the barrier, and its way in lay within about 30 kJ/mol of that top, ωB97M-V at 25 °C settles it for all methods. Every method's barrier is along the path that is lowest by ωB97M-V, which needn't be its own lowest. Rates are Eyring's, with no tunnelling or recrossing. The continuum is that of pure water at 25 °C at every temperature, which is a rough stand-in for a hot or concentrated bath, and its own entropy is counted in the energy. Bringing molecules together costs a gas's entropy here, so a barrier from the separate reactants probably grows too fast with temperature, by roughly 15 kJ/mol in 100 K, and these rates give no reliable activation energy."}, "known_errors": "These calculations missed their check against measurements, in every method. On 31 measured rates of molecules in water, ωB97M-V's barriers are 13 kJ/mol (17%) off on average, which is over a hundredfold in rate. It orders 49 of 53 clearly different pairs of molecules' rates rightly, but its differences are about as far off as the measured ones are large. Against 19 etch rates of Si, Ge and their compounds, each taken as one site's barrier, it's 27 kJ/mol (30%) off, and orders only 16 of 21 clear pairs rightly, so it doesn't predict selectivities. Its 22 activation energies are 30 kJ/mol (51%) too low on average. No molecule tested an oxidation, fluoride's attack on Si, or any bond of Si or Ge but Si–O, and nothing tested HfO₂, ZrO₂, a low-k film or any III–V compound but AlN. For Si–Si and Si–H bonds, ωB97M-V's barriers are 4 kJ/mol (5%) off on average against five etch rates of silicon, in baths with no oxidant. In our own tests, three new searches in place of the one, with an earlier and less thorough way of following them up, moved 102 barriers by 4 kJ/mol (6%) on average, 13 of them by over 10, and by at most 26. Converging and vibrating the structures again in a triple-zeta basis on every atom moved 21 smaller cases' barriers by 1.2 kJ/mol (1.4%) on average, and by at most 4. The forces leave out the grid's response. Adding it, on a finer grid, moved 34 structures' free energies by 0.3 kJ/mol on average (0.4% of a typical barrier), and by at most 3.", "separate_reactants": {"about": "The zero of every level is the cluster alone at 1 mol/L, and the etchant together with its waters at 1 mol/L, each in the continuum. That leaves out the coming together of HF and H₃O⁺ from a dilute bath, whose free energy is +21 kJ/mol by ωB97M-V at 1 mol/L, from three waters round each.", "cluster": {"centre": "Si2", "centre's_charge": 1.21, "centre's_neighbours": [{"atoms": "Si2–Si11", "group": "SiH(Si)(Si), which leaves", "length_ang": 2.346, "bond_order": 0.93, "charge": -0.04}, {"atoms": "Si2–F1", "group": "F", "length_ang": 1.63, "bond_order": 0.63, "charge": -0.58, "hydrogen_bonds_accepted": 0, "angle_from_the_leaving_atom": 110}, {"atoms": "Si2–F3", "group": "F", "length_ang": 1.63, "bond_order": 0.63, "charge": -0.58, "hydrogen_bonds_accepted": 0, "angle_from_the_leaving_atom": 110}, {"atoms": "Si2–Si4", "group": "SiH(Si)(Si)", "length_ang": 2.348, "bond_order": 0.93, "charge": -0.04, "angle_from_the_leaving_atom": 115}], "highest_filled_eV": -9.272, "lowest_empty_eV": 0.209}, "etchant_with_its_waters": {"molecules": "HF + H₃O⁺ + 3 H₂O", "highest_filled_eV": -12.274, "imaginary_modes_counted_as_real_per_cm": ["30i"]}}, "mechanism": "associative: the centre takes a new group, and the bond breaks afterwards", "lowest_path_found": [{"point": "the reactants' complex", "molecules": "Si₁₀H₁₄F₂ + HF + H₃O⁺ + 3 H₂O", "free_energy_at_25_C_kJ_per_mol": {"ωB97M-V": 35.9, "PBE0-D3(BJ)": 33.8, "r²SCAN-D4": 38.9, "LC-ωPBE-D3(BJ)": 35.8, "ωB97M-V in C-PCM": 45.2}, "energy_without_thermal_terms_by_ωB97M-V_kJ_per_mol": -26.8, "centre": "Si2", "centre's_charge": 1.19, "centre's_neighbours": [{"atoms": "Si2–Si11", "group": "SiH(Si)(Si), which leaves", "length_ang": 2.346, "bond_order": 0.94, "charge": -0.04}, {"atoms": "Si2–F1", "group": "F", "length_ang": 1.627, "bond_order": 0.64, "charge": -0.57, "hydrogen_bonds_accepted": 0, "angle_from_the_leaving_atom": 110}, {"atoms": "Si2–F3", "group": "F", "length_ang": 1.646, "bond_order": 0.6, "charge": -0.56, "hydrogen_bonds_accepted": 1, "angle_from_the_leaving_atom": 109}, {"atoms": "Si2–Si4", "group": "SiH(Si)(Si)", "length_ang": 2.346, "bond_order": 0.94, "charge": -0.02, "angle_from_the_leaving_atom": 115}]}, {"point": "saddle 1", "what": "Between the two ends of its descents, Si2–F13 forms and H33 moves from F13 to O14.", "unstable_mode_per_cm": "207i", "that_mode_mostly_changes": ["Si2–F13", "F13–H33", "O14–H33"], "free_energy_at_25_C_kJ_per_mol": {"ωB97M-V": 46.7, "PBE0-D3(BJ)": 58.5, "r²SCAN-D4": 54.5, "LC-ωPBE-D3(BJ)": 53.1, "ωB97M-V in C-PCM": 65.1}, "energy_without_thermal_terms_by_ωB97M-V_kJ_per_mol": -22.7, "centre": "Si2", "centre's_charge": 1.16, "centre's_neighbours": [{"atoms": "Si2–Si11", "group": "SiH(Si)(Si), which leaves", "length_ang": 2.346, "bond_order": 0.93, "charge": -0.02}, {"atoms": "Si2–F1", "group": "F", "length_ang": 1.687, "bond_order": 0.53, "charge": -0.6, "hydrogen_bonds_accepted": 1, "angle_from_the_leaving_atom": 98}, {"atoms": "Si2–F3", "group": "F", "length_ang": 1.65, "bond_order": 0.6, "charge": -0.56, "hydrogen_bonds_accepted": 1, "angle_from_the_leaving_atom": 120}, {"atoms": "Si2–Si4", "group": "SiH(Si)(Si)", "length_ang": 2.341, "bond_order": 0.94, "charge": 0.01, "angle_from_the_leaving_atom": 116}, {"atoms": "Si2–F13", "group": "F", "length_ang": 2.252, "bond_order": 0.18, "charge": -0.57, "hydrogen_bonds_accepted": 1, "angle_from_the_leaving_atom": 85}], "other_changing_bonds": [{"atoms": "F13–H33", "length_ang": 1.149, "bond_order": 0.4}, {"atoms": "O14–H33", "length_ang": 1.199, "bond_order": 0.42}]}, {"point": "intermediate 1", "what": "an adduct", "molecules": "Si₁₀H₁₄F₃⁻ + 2 H₃O⁺ + 2 H₂O", "free_energy_at_25_C_kJ_per_mol": {"ωB97M-V": 43.5, "PBE0-D3(BJ)": 56.2, "r²SCAN-D4": 52.0, "LC-ωPBE-D3(BJ)": 50.5, "ωB97M-V in C-PCM": 71.2}, "energy_without_thermal_terms_by_ωB97M-V_kJ_per_mol": -36.1, "centre": "Si2", "centre's_charge": 1.2, "centre's_neighbours": [{"atoms": "Si2–Si11", "group": "SiH(Si)(Si), which leaves", "length_ang": 2.358, "bond_order": 0.91, "charge": -0.04}, {"atoms": "Si2–F1", "group": "F", "length_ang": 1.754, "bond_order": 0.46, "charge": -0.62, "hydrogen_bonds_accepted": 1, "angle_from_the_leaving_atom": 92}, {"atoms": "Si2–F3", "group": "F", "length_ang": 1.678, "bond_order": 0.57, "charge": -0.56, "hydrogen_bonds_accepted": 1, "angle_from_the_leaving_atom": 124}, {"atoms": "Si2–Si4", "group": "SiH(Si)(Si)", "length_ang": 2.347, "bond_order": 0.92, "charge": -0.0, "angle_from_the_leaving_atom": 115}, {"atoms": "Si2–F13", "group": "F", "length_ang": 1.833, "bond_order": 0.39, "charge": -0.59, "hydrogen_bonds_accepted": 1, "angle_from_the_leaving_atom": 90}]}, {"point": "held point 1", "what": "No lower saddle was found for this part, in which Si2–Si11 breaks. In its place this is the structure relaxed with Si2–Si11 held apart, from which DFT falls to the bonded side when it's let go.", "force_left_on_that_bond_eV_per_ang": 0.07, "free_energy_at_25_C_kJ_per_mol": {"ωB97M-V": 91.4, "PBE0-D3(BJ)": 105.2, "r²SCAN-D4": 99.4, "LC-ωPBE-D3(BJ)": 119.6, "ωB97M-V in C-PCM": 127.5}, "energy_without_thermal_terms_by_ωB97M-V_kJ_per_mol": 20.6, "centre": "Si2", "centre's_charge": 1.68, "centre's_neighbours": [{"atoms": "Si2–Si11", "group": "SiH(Si)(Si), which leaves", "length_ang": 3.818, "bond_order": 0.06, "charge": -0.42}, {"atoms": "Si2–F1", "group": "F", "length_ang": 1.605, "bond_order": 0.64, "charge": -0.57, "hydrogen_bonds_accepted": 0, "angle_from_the_leaving_atom": 66}, {"atoms": "Si2–F3", "group": "F", "length_ang": 1.616, "bond_order": 0.63, "charge": -0.58, "hydrogen_bonds_accepted": 0, "angle_from_the_leaving_atom": 168}, {"atoms": "Si2–Si4", "group": "SiH(Si)(Si)", "length_ang": 2.323, "bond_order": 0.93, "charge": -0.06, "angle_from_the_leaving_atom": 80}, {"atoms": "Si2–F13", "group": "F", "length_ang": 1.61, "bond_order": 0.64, "charge": -0.57, "hydrogen_bonds_accepted": 0, "angle_from_the_leaving_atom": 81}]}, {"point": "intermediate 2", "what": "an intermediate with the bond broken and a new group on the centre", "molecules": "Si₁₀H₁₄F₃⁻ + 2 H₃O⁺ + 2 H₂O", "free_energy_at_25_C_kJ_per_mol": {"ωB97M-V": 86.8, "PBE0-D3(BJ)": 100.8, "r²SCAN-D4": 94.6, "LC-ωPBE-D3(BJ)": 113.2, "ωB97M-V in C-PCM": 118.7}, "energy_without_thermal_terms_by_ωB97M-V_kJ_per_mol": 17.6, "centre": "Si2", "centre's_charge": 1.67, "centre's_neighbours": [{"atoms": "Si2–Si11", "group": "SiH(Si)(Si), which leaves", "length_ang": 3.722, "bond_order": 0.06, "charge": -0.4}, {"atoms": "Si2–F1", "group": "F", "length_ang": 1.606, "bond_order": 0.64, "charge": -0.57, "hydrogen_bonds_accepted": 0, "angle_from_the_leaving_atom": 67}, {"atoms": "Si2–F3", "group": "F", "length_ang": 1.618, "bond_order": 0.63, "charge": -0.58, "hydrogen_bonds_accepted": 0, "angle_from_the_leaving_atom": 169}, {"atoms": "Si2–Si4", "group": "SiH(Si)(Si)", "length_ang": 2.326, "bond_order": 0.93, "charge": -0.06, "angle_from_the_leaving_atom": 81}, {"atoms": "Si2–F13", "group": "F", "length_ang": 1.604, "bond_order": 0.65, "charge": -0.57, "hydrogen_bonds_accepted": 0, "angle_from_the_leaving_atom": 80}]}, {"point": "saddle 2", "what": "Between the two ends of its descents, H32 moves from O14 to Si11 and H33 moves from O15 to O14.", "unstable_mode_per_cm": "636i", "that_mode_mostly_changes": ["O15–H33", "O14–H33"], "free_energy_at_25_C_kJ_per_mol": {"ωB97M-V": 93.1, "PBE0-D3(BJ)": 101.8, "r²SCAN-D4": 91.7, "LC-ωPBE-D3(BJ)": 120.6, "ωB97M-V in C-PCM": 120.9}, "energy_without_thermal_terms_by_ωB97M-V_kJ_per_mol": 36.8, "centre": "Si2", "centre's_charge": 1.7, "centre's_neighbours": [{"atoms": "Si2–Si11", "group": "SiH(Si)(Si), which leaves", "length_ang": 5.128, "bond_order": 0, "charge": -0.35}, {"atoms": "Si2–F1", "group": "F", "length_ang": 1.604, "bond_order": 0.65, "charge": -0.57, "hydrogen_bonds_accepted": 0, "angle_from_the_leaving_atom": 46}, {"atoms": "Si2–F3", "group": "F", "length_ang": 1.604, "bond_order": 0.66, "charge": -0.57, "hydrogen_bonds_accepted": 0, "angle_from_the_leaving_atom": 139}, {"atoms": "Si2–Si4", "group": "SiH(Si)(Si)", "length_ang": 2.313, "bond_order": 0.94, "charge": -0.06, "angle_from_the_leaving_atom": 70}, {"atoms": "Si2–F13", "group": "F", "length_ang": 1.623, "bond_order": 0.62, "charge": -0.56, "hydrogen_bonds_accepted": 1, "angle_from_the_leaving_atom": 111}], "other_changing_bonds": [{"atoms": "Si11–H32", "length_ang": 2.053, "bond_order": 0.31}, {"atoms": "O14–H32", "length_ang": 1.089, "bond_order": 0.57}, {"atoms": "O14–H33", "length_ang": 1.162, "bond_order": 0.47}, {"atoms": "O15–H33", "length_ang": 1.266, "bond_order": 0.37}]}, {"point": "the products' complex", "molecules": "Si₁₀H₁₅F₃ + H₃O⁺ + 3 H₂O", "free_energy_at_25_C_kJ_per_mol": {"ωB97M-V": -86.0, "PBE0-D3(BJ)": -55.1, "r²SCAN-D4": -69.8, "LC-ωPBE-D3(BJ)": -64.7, "ωB97M-V in C-PCM": -79.9}, "energy_without_thermal_terms_by_ωB97M-V_kJ_per_mol": -137.5, "centre": "Si2", "centre's_charge": 1.69, "centre's_neighbours": [{"atoms": "Si2–Si11", "group": "SiH₂(Si)(Si), which leaves", "length_ang": 4.387, "bond_order": 0, "charge": 0.22}, {"atoms": "Si2–F1", "group": "F", "length_ang": 1.607, "bond_order": 0.64, "charge": -0.56, "hydrogen_bonds_accepted": 1}, {"atoms": "Si2–F3", "group": "F", "length_ang": 1.611, "bond_order": 0.63, "charge": -0.58, "hydrogen_bonds_accepted": 0}, {"atoms": "Si2–Si4", "group": "SiH(Si)(Si)", "length_ang": 2.325, "bond_order": 0.93, "charge": -0.05}, {"atoms": "Si2–F13", "group": "F", "length_ang": 1.605, "bond_order": 0.65, "charge": -0.57, "hydrogen_bonds_accepted": 0}]}], "barrier": {"at_25_C_kJ_per_mol": {"ωB97M-V": 93.1, "PBE0-D3(BJ)": 105.2, "r²SCAN-D4": 99.4, "LC-ωPBE-D3(BJ)": 120.6, "ωB97M-V in C-PCM": 127.5}, "range_over_the_methods_kJ_per_mol": 34.4, "that_range_as_percent_of_ωB97M-V's_barrier": 37, "by_ωB97M-V_it_runs": "from the separate reactants to saddle 2", "its_parts_by_ωB97M-V_kJ_per_mol": {"energy_in_a_vacuum": 100.6, "the_continuum": -63.7, "zero_point_energy": 1.2, "thermal_enthalpy": 1.0, "minus_T_times_entropy": 54.0}, "the_same_rise_by_the_structures'_B3LYP-D4_kJ_per_mol": 126.7}, "rates": [{"celsius": 25, "barrier_by_ωB97M-V_kJ_per_mol": 93.1, "log10_of_the_rate_per_second_with_1_mol_per_L_of_etchant_with_its_parts_together": {"ωB97M-V": -3.5, "PBE0-D3(BJ)": -5.6, "r²SCAN-D4": -4.6, "LC-ωPBE-D3(BJ)": -8.3, "ωB97M-V in C-PCM": -9.6}}, {"celsius": 80, "barrier_by_ωB97M-V_kJ_per_mol": 103.9, "log10_of_the_rate_per_second_with_1_mol_per_L_of_etchant_with_its_parts_together": {"ωB97M-V": -2.5, "PBE0-D3(BJ)": -4.3, "r²SCAN-D4": -3.5, "LC-ωPBE-D3(BJ)": -6.6, "ωB97M-V in C-PCM": -7.6}}], "another_path": {"mechanism": "associative: the centre takes a new group, and the bond breaks afterwards", "points": ["the reactants' complex", "saddle 1", "intermediate 1", {"point": "saddle 3", "what": "Between the two ends of its descents, Si2–Si11 breaks, H34 moves from O14 to Si11 and H39 moves from O16 to O14.", "unstable_mode_per_cm": "306i", "that_mode_mostly_changes": ["O16–H39", "Si11–H34", "O14–H39", "O14–H34"], "free_energy_at_25_C_kJ_per_mol": {"ωB97M-V": 93.6, "PBE0-D3(BJ)": 105.2, "r²SCAN-D4": 93.4, "LC-ωPBE-D3(BJ)": 117.3, "ωB97M-V in C-PCM": 121.9}, "energy_without_thermal_terms_by_ωB97M-V_kJ_per_mol": 32.4, "centre": "Si2", "centre's_charge": 1.68, "centre's_neighbours": [{"atoms": "Si2–Si11", "group": "SiH(Si)(Si), which leaves", "length_ang": 3.842, "bond_order": 0.04, "charge": -0.35}, {"atoms": "Si2–F1", "group": "F", "length_ang": 1.605, "bond_order": 0.64, "charge": -0.57, "hydrogen_bonds_accepted": 0, "angle_from_the_leaving_atom": 67}, {"atoms": "Si2–F3", "group": "F", "length_ang": 1.615, "bond_order": 0.64, "charge": -0.58, "hydrogen_bonds_accepted": 0, "angle_from_the_leaving_atom": 169}, {"atoms": "Si2–Si4", "group": "SiH(Si)(Si)", "length_ang": 2.326, "bond_order": 0.93, "charge": -0.06, "angle_from_the_leaving_atom": 81}, {"atoms": "Si2–F13", "group": "F", "length_ang": 1.603, "bond_order": 0.65, "charge": -0.57, "hydrogen_bonds_accepted": 0, "angle_from_the_leaving_atom": 79}], "other_changing_bonds": [{"atoms": "Si11–H34", "length_ang": 2.039, "bond_order": 0.31}, {"atoms": "O14–H34", "length_ang": 1.096, "bond_order": 0.56}, {"atoms": "O14–H39", "length_ang": 1.111, "bond_order": 0.52}, {"atoms": "O16–H39", "length_ang": 1.34, "bond_order": 0.31}]}, "the products' complex"], "barrier_at_25_C_kJ_per_mol": {"ωB97M-V": 93.6, "PBE0-D3(BJ)": 105.2, "r²SCAN-D4": 93.4, "LC-ωPBE-D3(BJ)": 117.3, "ωB97M-V in C-PCM": 121.9}}, "net_reaction": {"about": "That bond's reaction with the neutral reagent, between separate molecules in the continuum with no explicit water, each at 1 mol/L but for water, which is pure. Against eight measured equilibria, ωB97M-V's net reactions are 28 kJ/mol (109%) too favourable for the four in which HF replaces a borate's OH, and 6 (47%) off on average for the rest. Against the NBS tables (Wagman et al., J. Phys. Chem. Ref. Data 11, Suppl. 2, 1982), ωB97M-V in SMD hydrates a lone HF 14 kJ/mol (43%) too weakly, and a water 4 kJ/mol (16%) too strongly, which by itself makes the side with HF too high.", "smiles": "F + F[Si]1(F)[SiH]2[SiH2][SiH]3[SiH2][SiH]([SiH2]2)[SiH2][SiH]1[SiH2]3 >> F[Si](F)(F)[SiH]1[SiH2][SiH]2[SiH2][SiH2][SiH2][SiH]([SiH2]2)[SiH2]1", "free_energy_at_25_C_kJ_per_mol": {"ωB97M-V": -110.4, "PBE0-D3(BJ)": -89.3, "r²SCAN-D4": -107.3, "LC-ωPBE-D3(BJ)": -92.9, "CCSD(T)": -105.7, "ωB97M-V in C-PCM": -110.5}, "energy_without_thermal_terms_by_ωB97M-V_kJ_per_mol": -141.5}, "starts_in_the_search": 8976, "doubts": ["Some of these results are doubtful; see the notes after them."], "series": ["A bond on an edge of a ten-atom cage cut from silicon and capped with H, as on a (100) face, in which what changes is the centre's groups", "Si–Si bonds of a centre with F in cages cut from silicon, in which what changes is the site", "SiF₂–Si on an edge of a ten-atom cage cut from silicon and capped with H, as on a (100) face with each etchant"], "structures_ang": {"the separate cluster": ["F -0.947 2.317 -2.902", "Si 0.099 1.956 -1.706", "F 1.223 3.128 -1.841", "Si 1.082 -0.136 -2.120", "Si -0.638 -1.732 -2.007", "Si -1.687 -1.630 0.091", "Si -0.101 -2.027 1.776", "Si 1.587 -0.398 1.684", "Si 2.649 -0.502 -0.408", "Si 0.638 1.725 2.015", "Si -0.984 2.141 0.367", "Si -2.651 0.487 0.412", "H 1.729 -0.119 -3.462", "H -0.054 -3.086 -2.210", "H -1.624 -1.478 -3.092", "H -2.758 -2.667 0.150", "H 0.496 -3.379 1.594", "H -0.765 -1.987 3.108", "H 2.594 -0.653 2.754", "H 3.726 0.521 -0.493", "H 3.261 -1.846 -0.592", "H 1.689 2.777 1.952", "H -0.007 1.783 3.355", "H -1.562 3.508 0.496", "H -3.341 0.531 1.730", "H -3.653 0.766 -0.652"], "the reactants' complex": ["F -3.255 0.221 0.278", "Si -1.758 0.112 0.906", "F -1.758 -1.411 1.530", "Si -1.477 1.648 2.657", "Si -1.531 3.792 1.696", "Si 0.140 3.976 0.055", "Si 2.239 3.571 1.026", "Si 2.296 1.405 1.929", "Si 0.638 1.205 3.582", "Si 1.924 -0.168 0.225", "Si -0.150 0.235 -0.798", "Si -0.233 2.418 -1.661", "F -0.789 -2.650 -4.078", "O -1.456 -3.646 -0.096", "O 1.408 -2.793 -3.104", "O 1.048 -4.010 -0.668", "O -2.627 -2.786 -2.115", "H -2.569 1.456 3.652", "H -2.873 4.033 1.100", "H -1.301 4.800 2.766", "H 0.104 5.351 -0.520", "H 2.498 4.568 2.101", "H 3.303 3.711 -0.006", "H 3.628 1.146 2.547", "H 0.645 -0.167 4.160", "H 0.897 2.180 4.675", "H 2.996 -0.075 -0.803", "H 1.938 -1.544 0.793", "H -0.463 -0.777 -1.839", "H -1.560 2.649 -2.295", "H 0.818 2.556 -2.705", "H 0.150 -2.691 -3.661", "H -0.467 -3.781 -0.303", "H -1.524 -2.964 0.606", "H -1.949 -3.264 -0.965", "H 1.332 -3.198 -2.204", "H 1.795 -1.913 -2.967", "H 1.628 -3.654 0.027", "H 1.264 -4.957 -0.724", "H -1.980 -2.689 -2.853", "H -2.967 -1.893 -1.945"], "saddle 1": ["F 0.496 -1.455 2.019", "Si 0.859 -0.132 1.038", "F 2.485 -0.407 1.094", "Si -0.012 1.622 2.319", "Si -2.020 0.746 3.174", "Si -3.395 0.054 1.396", "Si -3.858 1.917 0.041", "Si -1.859 2.778 -0.846", "Si -0.513 3.462 0.954", "Si -0.882 1.108 -2.178", "Si -0.382 -0.758 -0.852", "Si -2.381 -1.594 0.059", "F 1.647 1.510 -0.285", "O 3.154 0.888 -1.975", "O 3.350 -2.695 -0.123", "O 3.054 -1.755 -2.516", "O 1.336 -3.913 0.776", "H 0.927 1.978 3.421", "H -2.743 1.791 3.951", "H -1.742 -0.394 4.089", "H -4.672 -0.485 1.950", "H -4.773 1.518 -1.065", "H -4.545 2.966 0.847", "H -2.175 3.963 -1.696", "H -1.306 4.435 1.759", "H 0.716 4.159 0.494", "H -1.885 0.705 -3.205", "H 0.317 1.610 -2.898", "H 0.316 -1.823 -1.625", "H -3.327 -1.957 -1.034", "H -2.114 -2.821 0.858", "H 0.926 -3.261 1.377", "H 2.379 1.200 -1.114", "H 2.927 1.368 -2.791", "H 3.084 -0.084 -2.191", "H 3.323 -1.864 0.402", "H 3.207 -2.406 -1.092", "H 2.224 -2.019 -2.949", "H 3.764 -2.022 -3.125", "H 1.564 -4.675 1.332", "H 2.528 -3.258 0.210"], "intermediate 1": ["F 0.483 -1.340 1.884", "Si 0.975 0.028 0.903", "F 2.562 -0.461 1.144", "Si -0.006 1.630 2.310", "Si -1.974 0.678 3.164", "Si -3.358 -0.011 1.392", "Si -3.891 1.871 0.091", "Si -1.932 2.815 -0.800", "Si -0.570 3.489 0.995", "Si -0.910 1.211 -2.182", "Si -0.357 -0.680 -0.909", "Si -2.321 -1.592 -0.005", "F 1.722 1.334 -0.143", "O 3.167 0.773 -2.107", "O 3.320 -2.737 -0.034", "O 3.111 -1.781 -2.479", "O 1.222 -3.780 0.841", "H 0.909 2.027 3.421", "H -2.728 1.675 3.976", "H -1.661 -0.475 4.052", "H -4.615 -0.594 1.948", "H -4.810 1.475 -1.014", "H -4.601 2.880 0.927", "H -2.295 4.011 -1.616", "H -1.339 4.480 1.802", "H 0.651 4.177 0.493", "H -1.875 0.854 -3.261", "H 0.299 1.780 -2.838", "H 0.329 -1.696 -1.759", "H -3.280 -1.946 -1.092", "H -2.027 -2.838 0.753", "H 0.855 -3.024 1.351", "H 2.587 1.014 -1.299", "H 2.785 1.217 -2.889", "H 3.129 -0.241 -2.269", "H 3.284 -1.887 0.467", "H 3.222 -2.472 -1.004", "H 2.280 -2.048 -2.912", "H 3.824 -2.070 -3.075", "H 1.378 -4.488 1.487", "H 2.456 -3.260 0.286"], "held point 1": ["F -2.952 1.932 -1.663", "Si -2.778 0.417 -2.165", "F -3.884 0.325 -3.339", "Si -0.724 -0.179 -3.071", "Si 0.185 1.828 -3.898", "Si 1.559 2.838 -2.296", "Si 3.291 1.298 -1.917", "Si 2.449 -0.463 -0.615", "Si 0.703 -1.532 -1.777", "Si 1.609 0.458 1.373", "Si -0.466 1.348 0.727", "Si 0.333 3.288 -0.341", "F -3.424 -0.510 -1.018", "O -2.134 -0.959 3.791", "O -0.222 -3.207 1.916", "O 0.063 -2.241 4.306", "O -1.967 -1.455 1.296", "H -1.171 -0.996 -4.240", "H -0.946 2.704 -4.313", "H 0.961 1.479 -5.121", "H 2.122 4.082 -2.903", "H 4.411 1.949 -1.178", "H 3.841 0.817 -3.217", "H 3.514 -1.496 -0.428", "H -0.125 -2.372 -0.872", "H 1.298 -2.449 -2.794", "H 2.683 1.336 1.943", "H 1.468 -0.662 2.354", "H -0.901 2.014 2.024", "H 1.219 4.161 0.494", "H -0.782 4.187 -0.774", "H -2.748 -1.686 0.763", "H -2.177 -1.120 2.770", "H -1.271 -1.401 4.106", "H -2.058 0.003 3.943", "H 0.595 -3.132 1.387", "H -0.014 -2.900 2.866", "H 0.068 -2.854 5.063", "H 0.857 -1.685 4.398", "H -1.573 -0.626 0.873", "H -0.914 -2.537 1.545"], "intermediate 2": ["F 0.318 3.765 -0.071", "Si 1.708 2.961 -0.094", "F 2.788 4.158 0.039", "Si 2.106 1.515 1.684", "Si 1.885 -0.813 1.410", "Si -0.187 -1.782 1.965", "Si -1.053 -0.721 3.869", "Si -1.331 1.559 3.377", "Si 0.833 2.446 3.430", "Si -2.322 1.879 1.268", "Si -1.254 0.744 -0.501", "Si -1.727 -1.439 0.226", "F 1.918 2.483 -1.611", "O 1.150 -0.189 -2.379", "O -0.887 -2.630 -3.750", "O 1.109 -2.829 -2.147", "O -0.320 -0.252 -4.574", "H 3.548 1.799 1.949", "H 2.318 -1.175 0.036", "H 2.922 -1.342 2.346", "H 0.098 -3.217 2.272", "H -2.363 -1.344 4.213", "H -0.161 -0.883 5.053", "H -2.128 2.211 4.459", "H 1.514 2.114 4.712", "H 0.850 3.927 3.273", "H -3.752 1.470 1.450", "H -2.373 3.358 1.058", "H -2.344 0.950 -1.538", "H -3.084 -1.775 0.764", "H -1.458 -2.466 -0.829", "H 0.511 0.231 -1.666", "H 1.209 -1.177 -2.192", "H 0.101 -0.211 -5.450", "H 0.671 -0.106 -3.261", "H -0.746 -1.690 -4.131", "H -0.112 -2.801 -3.097", "H 0.912 -3.201 -1.269", "H 1.889 -3.308 -2.476", "H -1.044 0.399 -4.590", "H -1.713 -2.623 -3.228"], "saddle 2": ["F 2.297 2.079 -0.872", "Si 3.209 1.098 0.011", "F 4.473 1.987 0.441", "Si 2.083 0.086 1.760", "Si 0.581 -1.467 0.804", "Si -1.603 -1.432 1.687", "Si -1.658 -0.258 3.715", "Si -0.994 1.956 3.308", "Si 1.335 1.904 3.067", "Si -2.006 2.898 1.406", "Si -1.857 1.632 -0.576", "Si -2.975 -0.311 0.145", "F 3.821 0.069 -1.084", "O -0.061 0.517 -2.858", "O -1.207 -1.593 -3.204", "O 1.055 -3.121 -2.898", "O 2.211 -0.877 -3.162", "H 3.162 -0.643 2.481", "H 0.560 -1.217 -0.658", "H 1.220 -2.796 1.017", "H -2.002 -2.853 1.915", "H -3.046 -0.291 4.258", "H -0.764 -0.879 4.735", "H -1.271 2.790 4.517", "H 2.008 1.763 4.388", "H 1.852 3.145 2.428", "H -3.416 3.181 1.825", "H -1.371 4.247 1.264", "H -3.005 2.306 -1.307", "H -4.328 -0.180 0.772", "H -3.173 -1.266 -0.996", "H -0.506 0.982 -1.979", "H -0.651 -0.468 -3.039", "H 2.899 -0.705 -2.483", "H -0.221 1.128 -3.601", "H -1.879 -1.726 -2.511", "H -0.504 -2.275 -3.055", "H 1.263 -3.776 -3.586", "H 1.191 -3.572 -2.047", "H 1.459 -0.233 -3.004", "H 1.819 -1.829 -3.025"], "the products' complex": ["F 2.726 -0.675 -0.379", "Si 2.279 -1.041 1.120", "F 2.792 0.227 1.972", "Si 0.037 -1.460 1.576", "Si -0.395 -0.326 3.592", "Si -1.037 1.910 3.284", "Si -2.968 1.861 1.951", "Si -2.389 1.173 -0.217", "Si -1.400 -0.962 -0.224", "Si -1.004 2.816 -1.160", "Si 0.987 3.016 0.060", "Si 0.599 3.323 2.357", "F 3.270 -2.216 1.579", "O -1.093 -3.053 -3.823", "O 1.627 0.108 -2.972", "O 1.639 -3.363 -0.694", "O 1.297 -2.441 -3.090", "H 0.002 -2.926 1.825", "H -1.523 -1.031 4.263", "H 0.806 -0.443 4.463", "H -1.381 2.450 4.633", "H -3.591 3.211 1.880", "H -3.957 0.922 2.549", "H -3.621 1.056 -1.051", "H -0.683 -1.197 -1.500", "H -2.494 -1.967 -0.119", "H -1.739 4.110 -1.163", "H -0.686 2.459 -2.572", "H 1.812 4.143 -0.456", "H 1.875 3.188 3.112", "H 0.109 4.718 2.546", "H -1.736 -2.375 -3.558", "H 1.396 -1.422 -3.048", "H 0.812 0.614 -3.125", "H -1.190 -3.133 -4.786", "H 1.753 1.762 -0.160", "H 1.873 0.298 -2.051", "H 1.425 -2.812 -2.149", "H 2.473 -3.856 -0.632", "H 0.953 -4.004 -0.443", "H 0.345 -2.663 -3.392"], "saddle 3": ["F -2.897 2.019 1.144", "Si -2.248 2.064 -0.323", "F -2.860 3.426 -0.937", "Si 0.067 2.287 -0.381", "Si 1.513 0.466 -0.752", "Si 2.362 -0.663 1.129", "Si 2.744 0.834 2.892", "Si 0.719 1.920 3.369", "Si 0.458 3.458 1.622", "Si -1.042 0.365 3.505", "Si -1.290 -1.085 1.659", "Si 0.757 -2.226 1.826", "F -3.012 0.932 -1.162", "O -1.758 -1.594 -1.375", "O 0.673 -1.558 -4.262", "O -0.060 -3.189 -2.121", "O -1.177 -0.032 -3.478", "H 0.216 3.225 -1.533", "H 2.642 1.119 -1.478", "H 0.879 -0.486 -1.693", "H 3.653 -1.274 0.690", "H 3.797 1.832 2.552", "H 3.222 0.068 4.079", "H 0.847 2.687 4.644", "H -0.682 4.391 1.842", "H 1.693 4.272 1.454", "H -0.757 -0.392 4.766", "H -2.283 1.143 3.798", "H -2.241 -2.067 2.315", "H 1.192 -2.779 3.147", "H 0.826 -3.374 0.866", "H -0.412 -0.628 -3.874", "H -2.643 -2.004 -1.405", "H -1.602 -1.239 -0.350", "H -1.520 -0.510 -2.667", "H 1.550 -1.138 -4.235", "H 0.355 -2.714 -2.880", "H 0.640 -3.312 -1.458", "H -0.996 -2.352 -1.653", "H -1.904 0.033 -4.125", "H 0.580 -1.926 -5.157"]}, "notes_on_the_results": {"doubts": ["The structures' own method gives a barrier 34 kJ/mol higher, so ωB97M-V's own saddle may lie elsewhere."]}, "run_times": ["search by a learned potential (OrbMol-v2) plus a model of solvation (41 atoms): 1,467 s on 32 vCPUs (AMD EPYC).", "convergence of saddles, with the descents to their ends, by B3LYP-D4 in C-PCM water, in PySCF, 4 runs (41 atoms): 2,461 to 7,827 s each on 32 vCPUs (AMD EPYC, Intel Xeon).", "relaxation of the lowest candidates by B3LYP-D4 in C-PCM water, in PySCF, 6 runs (41 atoms): 416 to 5,054 s each on 32 vCPUs (AMD EPYC, Intel Xeon).", "vibrations by B3LYP-D4 in C-PCM water, in PySCF, 35 runs (26 to 41 atoms): 917 to 2,867 s each on 32 vCPUs (AMD EPYC, Intel Xeon).", "def2-TZVPD single points in PySCF, in four functionals in SMD water, and in ωB97M-V also in C-PCM and a vacuum, 12 runs (41 atoms): 968 to 1,880 s each on 16 vCPUs (AMD EPYC, Intel Xeon).", "search by a learned potential (OrbMol-v2) plus a model of solvation, 3 runs (15 to 28 atoms): 50 to 478 s each on 16 vCPUs (AMD EPYC, Intel Xeon).", "relaxation of the lowest candidates by B3LYP-D4 in C-PCM water, in PySCF, 2 runs (26 to 28 atoms): 85 to 755 s each on 16 vCPUs (AMD EPYC).", "relaxation of the lowest candidates by B3LYP-D4 in C-PCM water, in PySCF, 2 runs (2 to 15 atoms): 12 to 165 s each on 4 vCPUs (AMD EPYC, Intel Xeon).", "vibrations by B3LYP-D4 in C-PCM water, in PySCF, 2 runs (2 to 15 atoms): 7 to 311 s each on 4 vCPUs (AMD EPYC).", "search by a learned potential (OrbMol-v2) plus a model of solvation (2 atoms): 11 s on 4 vCPUs (AMD EPYC).", "def2-TZVPD single points in PySCF, in four functionals in SMD water, and in ωB97M-V also in C-PCM and a vacuum, 2 runs (26 to 28 atoms): 649 to 840 s each on 8 vCPUs (AMD EPYC, Intel Xeon).", "def2-TZVPD single points in PySCF, in four functionals in SMD water, and in ωB97M-V also in C-PCM and a vacuum, 2 runs (2 to 15 atoms): 11 to 170 s each on 4 vCPUs (AMD EPYC)."]}